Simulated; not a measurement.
{"fragment": "Si3H8", "formula": "Si3H8", "covered_by": "Br*, 8 in the cell, or 6.5 a nm²", "face": "tetragonal MoSi₂(112)", "about": "Part of a network of reactions for the thermal atomic layer deposition of MoSi2 on itself. The slab was cut from the crystal at rev-vdW-DF2's lattice (a = 3.215, c = 7.867 Å), and is 8.3 Å thick, with its lowest 57% of atoms held and Si outermost. In rev-vdW-DF2 it had the lowest surface energy of 19 endings of 9 low-index faces that aren't polar, each in its smallest cell, at chemical potentials midway between those of the film's equilibria with its two neighbouring solids. In rev-vdW-DF2's tests of this slab with Cl, CO and an adatom, a finer k-mesh than the energies' moved an energy of adsorption by up to 0.02 eV (1.8%), a wider cell (where the site was the same) by 0.03 eV (2.3%), and more held layers by 0.09 eV (7.4%), where the percentages are of those energies' mean size. Its outer atoms shift off their symmetric places, in patterns that lie within 0.02 eV a cell of one another. The film is taken to be this form of the crystal, though it may grow in another, or be amorphous.", "method": "Plane-wave PAW DFT in our DFT code. rev-vdW-DF2 made the structures and vibrations, from starts that learned potentials proposed, and r²SCAN+rVV10, optB88-vdW and RPBE are single points on those structures. optB88-vdW is close kin to rev-vdW-DF2, so their agreement shows little. RPBE has no dispersion, so it binds large fragments too weakly, to the slab and to each other. A star marks what is adsorbed. Energies are electronic, with no zero-point energy unless they say so. PET-MAD ran with D3 dispersion. The slab is Mo24Si60, with its lowest 48 atoms held, in a cell of 1.24 nm² by 27.5 Å, with a dipole correction. Its k-mesh is 2×2 shifted for structures and 3×3 for energies, which are extrapolated from a Gaussian smearing of 0.2 eV. Each energy had a search for lower electronic states. rev-vdW-DF2's also tested for a magnet, and the other methods have spin only where it found one. In a bond or a structure the slab's atoms are marked (s) and the layer's (l), and z is from the slab's highest atom under the layer alone. Atoms count as bonded within 1.22 times the sum of their covalent radii plus 0.1 Å, and hollows of different stacking aren't told apart. Wavenumbers are with the slab held still, so by the reduced mass the stretch of a bond to one of its atoms is too low, by up to about half where that atom is much the lighter. The layer is held still too, so the stretch of a heavy atom's bond to one of its light atoms can be several times too low. The layer's copies are spectators, and whatever the equation names is added to them. Every structure has that same count, which stay whole on the slab but are arranged anew, and its energy is taken against the layer alone, as its own search arranged it, which needn't be the lowest way. What is added can squeeze the spectators into the rest of a small cell, which can cost more than on a wide face at this coverage. Only a metal atom that is added, bare or in a complex, may bond to spectators, and not if one of its ligands is their like. Any other bond to one counts as another species, and so as another step. Whether such a layer would form, or last at a process's temperature, isn't tested here.", "the_layer_alone_in_rev-vdW-DF2": {"copies_by_their_bonds": {"Br to 1 Si": 6, "Br to 1 Mo and 1 Si": 2}, "it_rebuilds_the_face": "It moves atoms of the slab by up to about 0.9 Å."}, "known_errors": ["Against 9 binding energies of H, O and small molecules on Ru, Rh and Ir, derived from measurements, the mean absolute error was 0.33 eV (29% of the mean size) in rev-vdW-DF2, 0.49 (43%) in r²SCAN+rVV10, 0.33 (29%) in optB88-vdW and 0.29 (25%) in RPBE. In rev-vdW-DF2, all of them were too strong. RPBE's error is mostly that of NH₃ and two alkanes, which it binds too weakly or not at all. In rev-vdW-DF2, 7 differences between them of over 0.2 eV (0.61 on average) were 25% off, and 100% had the right sign. So rev-vdW-DF2 missed our pass mark (0.2 eV and 25%, with differences under 50% off and 85% right in sign). Trends between faces are barely tested. No measured case had a halogen, a precursor or a large ligand, or was on Mo or a compound.", "That check is of clean faces. Among spectators only two values were checked, water's binding among O on Ru and CO's barrier to burning among O on Rh (with 0.44 of a layer, against the measured 0.5), and the mean absolute error was 0.18 eV (20% of the mean size) in rev-vdW-DF2, 0.33 (37%) in r²SCAN+rVV10, 0.18 (21%) in optB88-vdW and 0.27 (30%) in RPBE. These are too few for a pass.", "A lower arrangement may exist. A fragment that is no step's reactant has seldom had such a start.", "Of 161 random states and tops on covered faces, a search twice as long from another seed found one lower by over 0.1 eV for 29 (18%), by 1.12 eV at most, and only a higher one for 25. It found one for 1 of the 2 that had none.", "In 14 random cases with no spin in the narrower cells, VASP's r²SCAN+rVV10 gave the saddles' heights over their two ends within 0.008 eV of this program's on average (1.0% of their mean size), and 0.04 eV at worst."], "search": "The learned potential PET-MAD relaxed 112 starts, and then 96 changes to the lowest. The starts brought the free molecule down onto the layer or into a hole in it, or took its poses from the clean face, so a lower form may lie behind a barrier. Some were set aside, as one of the slab's atoms left its site (3 starts). Another learned potential relaxed the lowest again. DFT relaxed 5 of the proposed structures.", "reaction": "Si3H8(g) → Si3H8*", "its_energy_eV": {"covered": {"rev-vdW-DF2": -0.44, "r²SCAN+rVV10": -0.46, "optB88-vdW": -0.6, "RPBE": 0.32, "range": "0.92 eV, 202% of their mean size (0.16 eV without RPBE)", "signs": "differ, but only by RPBE's"}, "clean": {"rev-vdW-DF2": -0.55, "r²SCAN+rVV10": -0.53, "optB88-vdW": -0.64, "RPBE": 0.28}}, "rise_from_the_clean_face_eV": {"rev-vdW-DF2": 0.11, "r²SCAN+rVV10": 0.07, "optB88-vdW": 0.04, "RPBE": 0.05, "range": "0.07 eV, of values near zero (0.07 eV without RPBE)", "signs": "agree"}, "in_rev-vdW-DF2": {"bonded": "it lies clear of the slab", "bonded_on_the_clean_face": "no bond to the slab", "bonds_to_the_slab_Å": "none, and the nearest contact is 3.69 Å", "own_bonds_Å": {"Si1–H2": 1.5, "Si1–H3": 1.5, "Si1–H4": 1.49, "Si1–Si5": 2.35, "Si5–H6": 1.5, "Si5–H7": 1.5, "Si5–Si8": 2.35, "Si8–H9": 1.49, "Si8–H10": 1.5, "Si8–H11": 1.49}, "bader_charge_e": 0.0, "bader_charges_e": {"Si1": 1.92, "Si5": 1.28, "Si8": 1.95}, "work_function_eV": {"the_layer_alone": 5.46, "with_it": 5.47}, "wavenumbers_cm-1": "35 37 43 49 77 97 108 122 131 343 376 414 419 452 547 575 682 685 841 855 892 912 915 919 922 2120 2133 2137 2144 2146 2152 2157 2159", "to_the_nearest_spectators_Å": ["Si5–Br(l) 3.85", "Si5–Br(l) 3.97", "Si5–Br(l) 4.03"], "structure_Å": "Si1 0.00 0.00 4.76; H2 0.88 -1.02 4.12; H3 -1.40 -0.24 4.30; H4 0.05 -0.20 6.24; Si5 0.69 2.19 4.25; H6 2.11 2.34 4.69; H7 0.64 2.42 2.77; Si8 -0.62 3.75 5.42; H9 -2.07 3.57 5.13; H10 -0.40 3.53 6.89; H11 -0.22 5.15 5.10; Br(l) -2.59 2.16 2.23; Br(l) 1.94 -0.05 1.23; Br(l) 1.45 5.56 2.18"}, "notes_on_the_results": {"doubts": ["Si3H8*, with the layer, moves an atom of the slab by about 0.91 Å, so it doesn't simply lie on the face as that was cut."]}, "run_times": ["a search for a fragment's layers with the learned potential PET-MAD (102 atoms): 2,178 s on 16 vCPUs (AMD EPYC).", "anneals by molecular dynamics, and relaxations with a learned potential, and not DFT (92 atoms): 84 s on one shared H100.", "relaxations with a learned potential, and not DFT, 2 runs (92 to 103 atoms): 1 to 2 s each on one shared H100.", "rev-vdW-DF2 relaxation of a slab in our DFT code, 9 runs (92 to 103 atoms): 58 to 291 s each on 16 vCPUs (AMD EPYC).", "rev-vdW-DF2 single point on a slab in our DFT code, with a search for lower electronic states, 4 runs (92 to 103 atoms): 41 to 331 s each on 16 vCPUs (AMD EPYC, Intel Xeon).", "a search for a fragment's poses with the learned potential PET-MAD (95 atoms): 628 s on 16 vCPUs (AMD EPYC).", "a search for a fragment's poses among spectators with the learned potential PET-MAD (103 atoms): 788 s on 16 vCPUs (AMD EPYC).", "r²SCAN+rVV10 single point on a slab in our DFT code, with a search for lower electronic states, 2 runs (92 to 103 atoms): 133 to 134 s each on 16 vCPUs (AMD EPYC).", "optB88-vdW single point on a slab in our DFT code, with a search for lower electronic states, 2 runs (92 to 103 atoms): 49 to 59 s each on 16 vCPUs (AMD EPYC).", "RPBE single point on a slab in our DFT code, with a search for lower electronic states, 2 runs (92 to 103 atoms): 35 to 52 s each on 16 vCPUs (AMD EPYC, Intel Xeon).", "rev-vdW-DF2 force constants of an adsorbate by finite differences in our DFT code, 2 runs (103 atoms): 641 to 1,206 s each on 16 vCPUs (Intel Xeon)."]}